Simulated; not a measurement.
{"material": "amorphous Sc₀.₇Tm₀.₃O₁.₅ on 4H-SiC", "family": "amorphous insulators on GaN and silicon carbide", "design": {"channel": "4H-SiC", "host": "Sc", "guest": "Tm", "share": 0.3, "nitrogen": 0}, "what": "one periodic stack of amorphous Sc₀.₇Tm₀.₃O₁.₅ and 4H-SiC(0001), with two interfaces", "formula": "Sc28Tm12C120H24O72Si120", "method": "Quenched from the melt with the learned potential PET-MAD, and partly relaxed in r²SCAN (our DFT code) with the channel's inner planes held. The barriers use this stack's line-up, HSE06 edges for the channel, and dielectric-dependent PBE0 edges for the vibrating glass. The channel is two mirrored halves, whose backs are capped with hydrogen and face each other across a gap.", "check_against_measurements": {"summary": "Barriers for holes were compared with 18 photoemission values from three groups, mostly of simple oxides on GaN. A change of insulator within one group's values was 0.63 eV off, against 1.03 eV for predicting no change, but among the metal oxides alone it was hardly better than predicting no change. Barriers for electrons failed the same check (1.6 eV off, no better than no change), and oxynitrides, the interface's own dipole and the other properties are unchecked.", "properties": {"barrier for holes": {"bar": "missed, with an error in a change of 0.63 eV, where 0.5 was allowed and predicting no change gives 1.03", "least_change_taken_as_resolved": "0.65 eV"}}, "failed": {"barrier for electrons": "an error in a change of 1.63 eV, against a bar of 0.50 and 1.60 for predicting no change"}}, "known_limit": "Against 12 measured cases on GaN and SiC, ten of this method's conduction edges were within about 0.8 eV, as often high as low. MgO's was about 3 eV too low, and that of an oxide of Al and Ti 1.5 eV too high. So a change in the barrier for electrons between insulators was no better than predicting none. Where our DFT code holds a lanthanide's 4f shell in the core, it uses pslibrary's PAW files with an added f projector. That projector was set by agreement with VASP, so a repeat in VASP isn't wholly independent.", "caveats": ["The learned potential treated Tm as Lu. DFT has Tm with its 4f shell in the core, so the edges leave out any 4f levels.", "By our own rule, a cell is partly crystallised if its cations' strongest Bragg peak is over half a perfect crystal's. Glassy ones have 0.15 to 0.4 of it, and some lie between.", "The hybrid's gaps of these glasses can miss those of real films by about 2 eV either way. Silica's is 9.9 eV against a measured 8.9 (Afanas'ev and Stesmans, 2000), and MgO's barriers on GaN are 2.3 eV for holes and 0.1 for electrons, against a measured 1.2 and 2.8 (Supardan and colleagues, 2019)."], "quench_ps": 13.8, "partly_crystallised": false, "strongest_bragg_peak_of_the_cations": 0.309, "barriers_ev": {"electrons": 0.095, "holes": 2.664}, "r2scan_gap_at_one_k_point_ev": 2.491, "largest_force_left_ev_angstrom": 0.052, "structure_from_learned_potential": {"lattice_angstrom": [[9.228, 5.328, 0.0], [-9.228, 5.328, 0.0], [0.0, 0.0, 43.836]], "sites_fractional": [["Si", 0.0001, 0.5001, 0.6265], ["Si", 0.1689, 0.8369, 0.6261], ["Si", 0.9955, 0.0033, 0.6256], ["Si", 0.1681, 0.3372, 0.6266], ["Si", 0.3381, 0.67, 0.6251], ["Si", 0.3292, 0.1655, 0.6257], ["Si", 0.4998, 0.5007, 0.6235], ["Si", 0.67, 0.8385, 0.6244], ["Si", 0.5047, 0.0066, 0.6249], ["Si", 0.6609, 0.3348, 0.6244], ["Si", 0.837, 0.669, 0.6267], ["Si", 0.8335, 0.1702, 0.6254], ["C", 0.1677, 0.6678, 0.6121], ["C", 0.3343, 0.0021, 0.6111], ["C", 0.1649, 0.1686, 0.6116], ["C", 0.334, 0.5026, 0.6106], ["C", 0.5019, 0.8367, 0.6107], ["C", 0.4953, 0.3323, 0.6102], ["C", 0.669, 0.6689, 0.6114], ["C", 0.8326, 0.0042, 0.6101], ["C", 0.6689, 0.1721, 0.6104], ["C", 0.8333, 0.5005, 0.6116], ["C", 0.0016, 0.8372, 0.6117], ["C", 0.0011, 0.3357, 0.6115], ["Si", 0.1666, 0.6666, 0.5683], ["Si", 0.3332, 0.0003, 0.568], ["Si", 0.1663, 0.167, 0.5682], ["Si", 0.3331, 0.5003, 0.5677], ["Si", 0.5001, 0.8338, 0.5677], ["Si", 0.4988, 0.3327, 0.5674], ["Si", 0.6675, 0.6672, 0.5679], ["Si", 0.8333, 0.0009, 0.5675], ["Si", 0.6673, 0.1677, 0.5676], ["Si", 0.8336, 0.5, 0.5682], ["Si", 0.0004, 0.8341, 0.5683], ["Si", 0.0001, 0.3338, 0.5682], ["C", 0.1667, 0.5, 0.5535], ["C", 0.3333, 0.8333, 0.5535], ["C", 0.1667, 1.0, 0.5535], ["C", 0.3333, 0.3333, 0.5535], ["C", 0.5, 0.6667, 0.5535], ["C", 0.5, 0.1667, 0.5535], ["C", 0.6667, 0.5, 0.5535], ["C", 0.8333, 0.8333, 0.5535], ["C", 0.6667, 1.0, 0.5535], ["C", 0.8333, 0.3333, 0.5535], ["C", 0.0, 0.6667, 0.5535], ["C", 0.0, 0.1667, 0.5535], ["Si", 0.1667, 0.5, 0.5103], ["Si", 0.3333, 0.8333, 0.5103], ["Si", 0.1667, 1.0, 0.5103], ["Si", 0.3333, 0.3333, 0.5103], ["Si", 0.5, 0.6667, 0.5103], ["Si", 0.5, 0.1667, 0.5103], ["Si", 0.6667, 0.5, 0.5103], ["Si", 0.8333, 0.8333, 0.5103], ["Si", 0.6667, 1.0, 0.5103], ["Si", 0.8333, 0.3333, 0.5103], ["Si", 0.0, 0.6667, 0.5103], ["Si", 0.0, 0.1667, 0.5103], ["C", 0.1667, 0.6667, 0.4959], ["C", 0.3333, 0.0, 0.4959], ["C", 0.1667, 0.1667, 0.4959], ["C", 0.3333, 0.5, 0.4959], ["C", 0.5, 0.8333, 0.4959], ["C", 0.5, 0.3333, 0.4959], ["C", 0.6667, 0.6667, 0.4959], ["C", 0.8333, 0.0, 0.4959], ["C", 0.6667, 0.1667, 0.4959], ["C", 0.8333, 0.5, 0.4959], ["C", 0.0, 0.8333, 0.4959], ["C", 0.0, 0.3333, 0.4959], ["Si", 0.1667, 0.6667, 0.4528], ["Si", 0.3333, 0.0, 0.4528], ["Si", 0.1667, 0.1667, 0.4528], ["Si", 0.3333, 0.5, 0.4528], ["Si", 0.5, 0.8333, 0.4528], ["Si", 0.5, 0.3333, 0.4528], ["Si", 0.6667, 0.6667, 0.4528], ["Si", 0.8333, 0.0, 0.4528], ["Si", 0.6667, 0.1667, 0.4528], ["Si", 0.8333, 0.5, 0.4528], ["Si", 0.0, 0.8333, 0.4528], ["Si", 0.0, 0.3333, 0.4528], ["C", 1.0, 0.5, 0.4386], ["C", 0.1667, 0.8333, 0.4386], ["C", 0.0, 0.0, 0.4386], ["C", 0.1667, 0.3333, 0.4386], ["C", 0.3333, 0.6667, 0.4386], ["C", 0.3333, 0.1667, 0.4386], ["C", 0.5, 0.5, 0.4386], ["C", 0.6667, 0.8333, 0.4386], ["C", 0.5, 1.0, 0.4386], ["C", 0.6667, 0.3333, 0.4386], ["C", 0.8333, 0.6667, 0.4386], ["C", 0.8333, 0.1667, 0.4386], ["Si", 1.0, 0.5, 0.3954], ["Si", 0.1667, 0.8333, 0.3954], ["Si", 0.0, 0.0, 0.3954], ["Si", 0.1667, 0.3333, 0.3954], ["Si", 0.3333, 0.6667, 0.3954], ["Si", 0.3333, 0.1667, 0.3954], ["Si", 0.5, 0.5, 0.3954], ["Si", 0.6667, 0.8333, 0.3954], ["Si", 0.5, 1.0, 0.3954], ["Si", 0.6667, 0.3333, 0.3954], ["Si", 0.8333, 0.6667, 0.3954], ["Si", 0.8333, 0.1667, 0.3954], ["C", 0.1667, 0.6667, 0.381], ["C", 0.3333, 0.0, 0.381], ["C", 0.1667, 0.1667, 0.381], ["C", 0.3333, 0.5, 0.381], ["C", 0.5, 0.8333, 0.381], ["C", 0.5, 0.3333, 0.381], ["C", 0.6667, 0.6667, 0.381], ["C", 0.8333, 0.0, 0.381], ["C", 0.6667, 0.1667, 0.381], ["C", 0.8333, 0.5, 0.381], ["C", 0.0, 0.8333, 0.381], ["C", 0.0, 0.3333, 0.381], ["H", 0.1667, 0.6667, 0.3566], ["H", 0.3333, 0.0, 0.3566], ["H", 0.1667, 0.1667, 0.3566], ["H", 0.3333, 0.5, 0.3566], ["H", 0.5, 0.8333, 0.3566], ["H", 0.5, 0.3333, 0.3566], ["H", 0.6667, 0.6667, 0.3566], ["H", 0.8333, 0.0, 0.3566], ["H", 0.6667, 0.1667, 0.3566], ["H", 0.8333, 0.5, 0.3566], ["H", 0.0, 0.8333, 0.3566], ["H", 0.0, 0.3333, 0.3566], ["Si", 0.9998, 0.4995, 0.0016], ["Si", 0.1647, 0.8301, 0.9992], ["Si", 0.9998, 0.0005, 0.9966], ["Si", 0.1658, 0.3322, 0.001], ["Si", 0.334, 0.665, 0.998], ["Si", 0.3331, 0.1639, 0.0001], ["Si", 0.4993, 0.499, 0.9999], ["Si", 0.6669, 0.8339, 0.9991], ["Si", 0.4987, 0.9998, 0.9998], ["Si", 0.6681, 0.3352, 0.001], ["Si", 0.833, 0.6708, 0.9997], ["Si", 0.8278, 0.166, 0.9993], ["C", 0.1684, 0.6658, 0.0139], ["C", 0.3313, 0.9978, 0.0143], ["C", 0.1657, 0.1648, 0.0135], ["C", 0.3329, 0.4996, 0.0143], ["C", 0.4992, 0.832, 0.0133], ["C", 0.4992, 0.3326, 0.0141], ["C", 0.6645, 0.6667, 0.014], ["C", 0.834, 0.0008, 0.013], ["C", 0.665, 0.1671, 0.015], ["C", 0.834, 0.5028, 0.0147], ["C", 0.0003, 0.836, 0.0135], ["C", 0.9978, 0.3309, 0.0142], ["Si", 0.1675, 0.6669, 0.0572], ["Si", 0.3328, 0.9996, 0.0572], ["Si", 0.166, 0.1656, 0.057], ["Si", 0.3335, 0.5003, 0.0573], ["Si", 0.4997, 0.8328, 0.0568], ["Si", 0.4997, 0.3331, 0.0574], ["Si", 0.6662, 0.6668, 0.0572], ["Si", 0.8337, 0.0, 0.0566], ["Si", 0.6664, 0.1666, 0.0576], ["Si", 0.8335, 0.5008, 0.0576], ["Si", 0.0002, 0.8344, 0.0568], ["Si", 0.9993, 0.3325, 0.0575], ["C", 0.1667, 0.5, 0.0717], ["C", 0.3333, 0.8333, 0.0717], ["C", 0.1667, 1.0, 0.0717], ["C", 0.3333, 0.3333, 0.0717], ["C", 0.5, 0.6667, 0.0717], ["C", 0.5, 0.1667, 0.0717], ["C", 0.6667, 0.5, 0.0717], ["C", 0.8333, 0.8333, 0.0717], ["C", 0.6667, 1.0, 0.0717], ["C", 0.8333, 0.3333, 0.0717], ["C", 0.0, 0.6667, 0.0717], ["C", 0.0, 0.1667, 0.0717], ["Si", 0.1667, 0.5, 0.1149], ["Si", 0.3333, 0.8333, 0.1149], ["Si", 0.1667, 1.0, 0.1149], ["Si", 0.3333, 0.3333, 0.1149], ["Si", 0.5, 0.6667, 0.1149], ["Si", 0.5, 0.1667, 0.1149], ["Si", 0.6667, 0.5, 0.1149], ["Si", 0.8333, 0.8333, 0.1149], ["Si", 0.6667, 1.0, 0.1149], ["Si", 0.8333, 0.3333, 0.1149], ["Si", 0.0, 0.6667, 0.1149], ["Si", 0.0, 0.1667, 0.1149], ["C", 0.1667, 0.6667, 0.1293], ["C", 0.3333, 0.0, 0.1293], ["C", 0.1667, 0.1667, 0.1293], ["C", 0.3333, 0.5, 0.1293], ["C", 0.5, 0.8333, 0.1293], ["C", 0.5, 0.3333, 0.1293], ["C", 0.6667, 0.6667, 0.1293], ["C", 0.8333, 0.0, 0.1293], ["C", 0.6667, 0.1667, 0.1293], ["C", 0.8333, 0.5, 0.1293], ["C", 0.0, 0.8333, 0.1293], ["C", 0.0, 0.3333, 0.1293], ["Si", 0.1667, 0.6667, 0.1723], ["Si", 0.3333, 0.0, 0.1723], ["Si", 0.1667, 0.1667, 0.1723], ["Si", 0.3333, 0.5, 0.1723], ["Si", 0.5, 0.8333, 0.1723], ["Si", 0.5, 0.3333, 0.1723], ["Si", 0.6667, 0.6667, 0.1723], ["Si", 0.8333, 0.0, 0.1723], ["Si", 0.6667, 0.1667, 0.1723], ["Si", 0.8333, 0.5, 0.1723], ["Si", 0.0, 0.8333, 0.1723], ["Si", 0.0, 0.3333, 0.1723], ["C", 1.0, 0.5, 0.1866], ["C", 0.1667, 0.8333, 0.1866], ["C", 0.0, 0.0, 0.1866], ["C", 0.1667, 0.3333, 0.1866], ["C", 0.3333, 0.6667, 0.1866], ["C", 0.3333, 0.1667, 0.1866], ["C", 0.5, 0.5, 0.1866], ["C", 0.6667, 0.8333, 0.1866], ["C", 0.5, 1.0, 0.1866], ["C", 0.6667, 0.3333, 0.1866], ["C", 0.8333, 0.6667, 0.1866], ["C", 0.8333, 0.1667, 0.1866], ["Si", 1.0, 0.5, 0.2297], ["Si", 0.1667, 0.8333, 0.2297], ["Si", 0.0, 0.0, 0.2297], ["Si", 0.1667, 0.3333, 0.2297], ["Si", 0.3333, 0.6667, 0.2297], ["Si", 0.3333, 0.1667, 0.2297], ["Si", 0.5, 0.5, 0.2297], ["Si", 0.6667, 0.8333, 0.2297], ["Si", 0.5, 1.0, 0.2297], ["Si", 0.6667, 0.3333, 0.2297], ["Si", 0.8333, 0.6667, 0.2297], ["Si", 0.8333, 0.1667, 0.2297], ["C", 0.1667, 0.6667, 0.2441], ["C", 0.3333, 0.0, 0.2441], ["C", 0.1667, 0.1667, 0.2441], ["C", 0.3333, 0.5, 0.2441], ["C", 0.5, 0.8333, 0.2441], ["C", 0.5, 0.3333, 0.2441], ["C", 0.6667, 0.6667, 0.2441], ["C", 0.8333, 0.0, 0.2441], ["C", 0.6667, 0.1667, 0.2441], ["C", 0.8333, 0.5, 0.2441], ["C", 0.0, 0.8333, 0.2441], ["C", 0.0, 0.3333, 0.2441], ["H", 0.1667, 0.6667, 0.2685], ["H", 0.3333, 0.0, 0.2685], ["H", 0.1667, 0.1667, 0.2685], ["H", 0.3333, 0.5, 0.2685], ["H", 0.5, 0.8333, 0.2685], ["H", 0.5, 0.3333, 0.2685], ["H", 0.6667, 0.6667, 0.2685], ["H", 0.8333, 0.0, 0.2685], ["H", 0.6667, 0.1667, 0.2685], ["H", 0.8333, 0.5, 0.2685], ["H", 0.0, 0.8333, 0.2685], ["H", 0.0, 0.3333, 0.2685], ["Sc", 0.8616, 0.3159, 0.8827], ["O", 0.853, 0.6682, 0.6633], ["O", 0.7643, 0.1801, 0.787], ["O", 0.177, 0.8376, 0.6638], ["O", 0.5161, 0.6332, 0.8391], ["Sc", 0.545, 0.6698, 0.6875], ["Sc", 0.3256, 0.9581, 0.8145], ["O", 0.1616, 0.8235, 0.9623], ["O", 0.9036, 0.9594, 0.881], ["O", 0.4969, 0.3843, 0.849], ["O", 0.7152, 0.1178, 0.9019], ["O", 0.218, 0.5491, 0.8488], ["Sc", 0.5385, 0.5067, 0.804], ["O", 0.9221, 0.2184, 0.8467], ["O", 0.8108, 0.6944, 0.8452], ["Tm", 0.143, 0.4829, 0.9321], ["Tm", 0.6987, 0.4987, 0.8706], ["O", 0.4038, 0.5767, 0.7825], ["O", 0.4888, 0.1174, 0.7861], ["O", 0.661, 0.6371, 0.7189], ["O", 0.1089, 0.8393, 0.8888], ["O", 0.9611, 0.9749, 0.8084], ["Tm", 0.8208, 0.0154, 0.9316], ["Tm", 0.802, 0.0364, 0.8137], ["O", 0.3799, 0.9887, 0.7307], ["Sc", 0.1879, 0.504, 0.693], ["O", 0.4238, 0.0585, 0.9055], ["O", 0.3787, 0.5543, 0.719], ["O", 0.6694, 0.8338, 0.9613], ["O", 0.0006, 0.4978, 0.665], ["O", 0.0823, 0.269, 0.784], ["Sc", 0.5222, 0.6687, 0.9329], ["Sc", 0.6602, 0.2575, 0.8129], ["Sc", 0.4677, 0.3304, 0.6893], ["O", 0.7687, 0.1653, 0.725], ["Sc", 0.7328, 0.5272, 0.7456], ["O", 0.0828, 0.745, 0.8305], ["Sc", 0.1832, 0.8031, 0.752], ["O", 0.6384, 0.618, 0.9002], ["O", 0.8302, 0.173, 0.6631], ["Sc", 0.3212, 0.3241, 0.939], ["O", 0.2024, 0.294, 0.8427], ["Sc", 0.4476, 0.7552, 0.8149], ["O", 0.9981, 0.4942, 0.964], ["O", 0.9292, 0.0108, 0.7257], ["Sc", 0.057, 0.1723, 0.8769], ["O", 0.0068, 0.2699, 0.9074], ["O", 0.8184, 0.4142, 0.844], ["Sc", 0.7931, 0.0125, 0.6949], ["Sc", 0.0025, 0.6784, 0.6923], ["Sc", 0.3909, 0.172, 0.753], ["O", 0.4995, 0.0083, 0.9632], ["Sc", 0.9097, 0.583, 0.8084], ["O", 0.3669, 0.3119, 0.783], ["Sc", 0.0097, 0.869, 0.8519], ["O", 0.0933, 0.3739, 0.728], ["O", 0.3275, 0.8145, 0.7854], ["O", 0.6773, 0.3434, 0.9635], ["O", 0.3211, 0.1632, 0.6636], ["O", 0.4906, 0.4926, 0.962], ["Sc", 0.0788, 0.386, 0.8218], ["O", 0.2186, 0.047, 0.8387], ["Sc", 0.3564, 0.4791, 0.8639], ["Tm", 0.9377, 0.875, 0.7621], ["Sc", 0.9363, 0.3148, 0.7576], ["O", 0.6773, 0.8449, 0.6619], ["Sc", 0.5576, 0.7082, 0.7515], ["O", 0.5266, 0.1211, 0.8453], ["Tm", 0.7847, 0.3187, 0.6917], ["O", 0.9779, 0.0104, 0.6625], ["O", 0.81, 0.162, 0.962], ["O", 0.6373, 0.3317, 0.6618], ["Tm", 0.1227, 0.0525, 0.6979], ["O", 0.6889, 0.4382, 0.7913], ["O", 0.3362, 0.651, 0.9602], ["O", 0.5162, 0.0166, 0.6615], ["O", 0.1747, 0.3526, 0.6634], ["O", 0.961, 0.6912, 0.769], ["O", 0.3534, 0.6738, 0.6633], ["O", 0.3309, 0.1645, 0.962], ["Tm", 0.3734, 0.8647, 0.6917], ["O", 0.3579, 0.8378, 0.8492], ["Tm", 0.2001, 0.9743, 0.9295], ["O", 0.0153, 0.5332, 0.8998], ["Sc", 0.174, 0.1536, 0.8044], ["O", 0.8285, 0.6728, 0.9629], ["O", 0.1701, 0.3352, 0.9631], ["Sc", 0.1573, 0.6958, 0.8672], ["O", 0.5786, 0.8305, 0.9021], ["O", 0.7137, 0.3648, 0.9045], ["O", 0.2341, 0.1828, 0.9023], ["O", 0.4991, 0.4967, 0.6613], ["O", 0.5782, 0.3208, 0.7265], ["Sc", 0.6084, 0.1673, 0.9349], ["Sc", 0.2688, 0.3949, 0.7513], ["O", 0.6363, 0.9141, 0.8436], ["Tm", 0.8517, 0.5263, 0.9378], ["O", 0.573, 0.8612, 0.7172], ["Sc", 0.6885, 0.7832, 0.8697], ["O", 0.2913, 0.2431, 0.722], ["O", 0.9966, 0.4663, 0.7913], ["O", 0.1862, 0.6854, 0.7151], ["O", 0.0604, 0.8531, 0.7208], ["O", 0.6972, 0.6733, 0.7761], ["O", 0.1921, 0.0033, 0.7749], ["Sc", 0.5351, 0.9723, 0.877], ["O", 0.0003, 0.0064, 0.9586], ["Tm", 0.3844, 0.1734, 0.8698], ["Tm", 0.5839, 0.0249, 0.7541], ["O", 0.3344, 0.4917, 0.9094], ["O", 0.6169, 0.8797, 0.7825], ["O", 0.8767, 0.4986, 0.7212]]}, "structure_after_r2scan": {"lattice_angstrom": [[9.228, 5.328, 0.0], [-9.228, 5.328, 0.0], [0.0, 0.0, 43.836]], "sites_fractional": [["Si", 0.0005, 0.4981, 0.6261], ["Si", 0.1706, 0.8375, 0.626], ["Si", 0.9971, 0.0025, 0.6255], ["Si", 0.1685, 0.3352, 0.626], ["Si", 0.339, 0.6679, 0.6249], ["Si", 0.332, 0.1664, 0.6257], ["Si", 0.4997, 0.4985, 0.6232], ["Si", 0.6704, 0.8362, 0.6245], ["Si", 0.5061, 0.0065, 0.6249], ["Si", 0.663, 0.3348, 0.6244], ["Si", 0.8377, 0.6684, 0.6265], ["Si", 0.8346, 0.1684, 0.6251], ["C", 0.1686, 0.6675, 0.6125], ["C", 0.3358, 0.0021, 0.6112], ["C", 0.1664, 0.1674, 0.6116], ["C", 0.3344, 0.5011, 0.6103], ["C", 0.5027, 0.836, 0.611], ["C", 0.4973, 0.3319, 0.61], ["C", 0.6693, 0.6674, 0.6114], ["C", 0.8333, 0.0023, 0.6103], ["C", 0.6701, 0.1716, 0.6105], ["C", 0.8345, 0.5003, 0.6116], ["C", 0.0027, 0.8367, 0.6118], ["C", 0.0016, 0.3342, 0.6112], ["Si", 0.1668, 0.6666, 0.5683], ["Si", 0.3334, 0.0004, 0.568], ["Si", 0.1665, 0.1667, 0.5682], ["Si", 0.3331, 0.5, 0.5675], ["Si", 0.5003, 0.8336, 0.5678], ["Si", 0.4991, 0.3325, 0.5673], ["Si", 0.6675, 0.6669, 0.5679], ["Si", 0.8333, 0.0005, 0.5675], ["Si", 0.6675, 0.1677, 0.5677], ["Si", 0.8336, 0.4999, 0.5682], ["Si", 0.0006, 0.8341, 0.5683], ["Si", 0.0001, 0.3334, 0.568], ["C", 0.1667, 0.5, 0.5535], ["C", 0.3333, 0.8333, 0.5535], ["C", 0.1667, 1.0, 0.5535], ["C", 0.3333, 0.3333, 0.5535], ["C", 0.5, 0.6667, 0.5535], ["C", 0.5, 0.1667, 0.5535], ["C", 0.6667, 0.5, 0.5535], ["C", 0.8333, 0.8333, 0.5535], ["C", 0.6667, 1.0, 0.5535], ["C", 0.8333, 0.3333, 0.5535], ["C", 0.0, 0.6667, 0.5535], ["C", 0.0, 0.1667, 0.5535], ["Si", 0.1667, 0.5, 0.5103], ["Si", 0.3333, 0.8333, 0.5103], ["Si", 0.1667, 1.0, 0.5103], ["Si", 0.3333, 0.3333, 0.5103], ["Si", 0.5, 0.6667, 0.5103], ["Si", 0.5, 0.1667, 0.5103], ["Si", 0.6667, 0.5, 0.5103], ["Si", 0.8333, 0.8333, 0.5103], ["Si", 0.6667, 1.0, 0.5103], ["Si", 0.8333, 0.3333, 0.5103], ["Si", 0.0, 0.6667, 0.5103], ["Si", 0.0, 0.1667, 0.5103], ["C", 0.1667, 0.6667, 0.4959], ["C", 0.3333, 0.0, 0.4959], ["C", 0.1667, 0.1667, 0.4959], ["C", 0.3333, 0.5, 0.4959], ["C", 0.5, 0.8333, 0.4959], ["C", 0.5, 0.3333, 0.4959], ["C", 0.6667, 0.6667, 0.4959], ["C", 0.8333, 0.0, 0.4959], ["C", 0.6667, 0.1667, 0.4959], ["C", 0.8333, 0.5, 0.4959], ["C", 0.0, 0.8333, 0.4959], ["C", 0.0, 0.3333, 0.4959], ["Si", 0.1667, 0.6667, 0.4528], ["Si", 0.3333, 0.0, 0.4528], ["Si", 0.1667, 0.1667, 0.4528], ["Si", 0.3333, 0.5, 0.4528], ["Si", 0.5, 0.8333, 0.4528], ["Si", 0.5, 0.3333, 0.4528], ["Si", 0.6667, 0.6667, 0.4528], ["Si", 0.8333, 0.0, 0.4528], ["Si", 0.6667, 0.1667, 0.4528], ["Si", 0.8333, 0.5, 0.4528], ["Si", 0.0, 0.8333, 0.4528], ["Si", 0.0, 0.3333, 0.4528], ["C", 1.0, 0.5, 0.4386], ["C", 0.1667, 0.8333, 0.4386], ["C", 0.0, 0.0, 0.4386], ["C", 0.1667, 0.3333, 0.4386], ["C", 0.3333, 0.6667, 0.4386], ["C", 0.3333, 0.1667, 0.4386], ["C", 0.5, 0.5, 0.4386], ["C", 0.6667, 0.8333, 0.4386], ["C", 0.5, 1.0, 0.4386], ["C", 0.6667, 0.3333, 0.4386], ["C", 0.8333, 0.6667, 0.4386], ["C", 0.8333, 0.1667, 0.4386], ["Si", 1.0, 0.5, 0.3954], ["Si", 0.1667, 0.8333, 0.3954], ["Si", 0.0, 0.0, 0.3954], ["Si", 0.1667, 0.3333, 0.3954], ["Si", 0.3333, 0.6667, 0.3954], ["Si", 0.3333, 0.1667, 0.3954], ["Si", 0.5, 0.5, 0.3954], ["Si", 0.6667, 0.8333, 0.3954], ["Si", 0.5, 1.0, 0.3954], ["Si", 0.6667, 0.3333, 0.3954], ["Si", 0.8333, 0.6667, 0.3954], ["Si", 0.8333, 0.1667, 0.3954], ["C", 0.1667, 0.6667, 0.381], ["C", 0.3333, 0.0, 0.381], ["C", 0.1667, 0.1667, 0.381], ["C", 0.3333, 0.5, 0.381], ["C", 0.5, 0.8333, 0.381], ["C", 0.5, 0.3333, 0.381], ["C", 0.6667, 0.6667, 0.381], ["C", 0.8333, 0.0, 0.381], ["C", 0.6667, 0.1667, 0.381], ["C", 0.8333, 0.5, 0.381], ["C", 0.0, 0.8333, 0.381], ["C", 0.0, 0.3333, 0.381], ["H", 0.1667, 0.6667, 0.3566], ["H", 0.3333, 0.0, 0.3566], ["H", 0.1667, 0.1667, 0.3566], ["H", 0.3333, 0.5, 0.3566], ["H", 0.5, 0.8333, 0.3566], ["H", 0.5, 0.3333, 0.3566], ["H", 0.6667, 0.6667, 0.3566], ["H", 0.8333, 0.0, 0.3566], ["H", 0.6667, 0.1667, 0.3566], ["H", 0.8333, 0.5, 0.3566], ["H", 0.0, 0.8333, 0.3566], ["H", 0.0, 0.3333, 0.3566], ["Si", 0.9994, 0.4974, 0.0012], ["Si", 0.1612, 0.8262, 0.9996], ["Si", 0.999, 0.9993, 0.9979], ["Si", 0.1656, 0.3308, 0.001], ["Si", 0.3348, 0.6642, 0.998], ["Si", 0.3313, 0.1627, 0.0009], ["Si", 0.498, 0.4958, 0.0004], ["Si", 0.6656, 0.8317, 0.0], ["Si", 0.4946, 0.9993, 0.9994], ["Si", 0.6685, 0.3346, 0.0006], ["Si", 0.831, 0.669, 0.0001], ["Si", 0.8265, 0.1619, 0.9996], ["C", 0.1678, 0.6633, 0.0138], ["C", 0.3282, 0.9954, 0.0144], ["C", 0.1653, 0.1645, 0.0141], ["C", 0.3325, 0.4984, 0.0143], ["C", 0.4985, 0.8329, 0.013], ["C", 0.4994, 0.3306, 0.0142], ["C", 0.6627, 0.6643, 0.0144], ["C", 0.8323, 0.9985, 0.0137], ["C", 0.6634, 0.1653, 0.0144], ["C", 0.8341, 0.5015, 0.0145], ["C", 0.9987, 0.8336, 0.0139], ["C", 0.9966, 0.3286, 0.0138], ["Si", 0.1674, 0.6662, 0.0571], ["Si", 0.3322, 0.999, 0.0573], ["Si", 0.166, 0.1657, 0.0573], ["Si", 0.3333, 0.5002, 0.0573], ["Si", 0.4994, 0.8331, 0.0568], ["Si", 0.4999, 0.3328, 0.0575], ["Si", 0.6658, 0.6662, 0.0574], ["Si", 0.8333, 0.9996, 0.057], ["Si", 0.666, 0.1662, 0.0573], ["Si", 0.8336, 0.5005, 0.0575], ["Si", 0.9999, 0.8339, 0.057], ["Si", 0.9991, 0.332, 0.0573], ["C", 0.1667, 0.5, 0.0717], ["C", 0.3333, 0.8333, 0.0717], ["C", 0.1667, 1.0, 0.0717], ["C", 0.3333, 0.3333, 0.0717], ["C", 0.5, 0.6667, 0.0717], ["C", 0.5, 0.1667, 0.0717], ["C", 0.6667, 0.5, 0.0717], ["C", 0.8333, 0.8333, 0.0717], ["C", 0.6667, 1.0, 0.0717], ["C", 0.8333, 0.3333, 0.0717], ["C", 0.0, 0.6667, 0.0717], ["C", 0.0, 0.1667, 0.0717], ["Si", 0.1667, 0.5, 0.1149], ["Si", 0.3333, 0.8333, 0.1149], ["Si", 0.1667, 1.0, 0.1149], ["Si", 0.3333, 0.3333, 0.1149], ["Si", 0.5, 0.6667, 0.1149], ["Si", 0.5, 0.1667, 0.1149], ["Si", 0.6667, 0.5, 0.1149], ["Si", 0.8333, 0.8333, 0.1149], ["Si", 0.6667, 1.0, 0.1149], ["Si", 0.8333, 0.3333, 0.1149], ["Si", 0.0, 0.6667, 0.1149], ["Si", 0.0, 0.1667, 0.1149], ["C", 0.1667, 0.6667, 0.1293], ["C", 0.3333, 0.0, 0.1293], ["C", 0.1667, 0.1667, 0.1293], ["C", 0.3333, 0.5, 0.1293], ["C", 0.5, 0.8333, 0.1293], ["C", 0.5, 0.3333, 0.1293], ["C", 0.6667, 0.6667, 0.1293], ["C", 0.8333, 0.0, 0.1293], ["C", 0.6667, 0.1667, 0.1293], ["C", 0.8333, 0.5, 0.1293], ["C", 0.0, 0.8333, 0.1293], ["C", 0.0, 0.3333, 0.1293], ["Si", 0.1667, 0.6667, 0.1723], ["Si", 0.3333, 0.0, 0.1723], ["Si", 0.1667, 0.1667, 0.1723], ["Si", 0.3333, 0.5, 0.1723], ["Si", 0.5, 0.8333, 0.1723], ["Si", 0.5, 0.3333, 0.1723], ["Si", 0.6667, 0.6667, 0.1723], ["Si", 0.8333, 0.0, 0.1723], ["Si", 0.6667, 0.1667, 0.1723], ["Si", 0.8333, 0.5, 0.1723], ["Si", 0.0, 0.8333, 0.1723], ["Si", 0.0, 0.3333, 0.1723], ["C", 1.0, 0.5, 0.1866], ["C", 0.1667, 0.8333, 0.1866], ["C", 0.0, 0.0, 0.1866], ["C", 0.1667, 0.3333, 0.1866], ["C", 0.3333, 0.6667, 0.1866], ["C", 0.3333, 0.1667, 0.1866], ["C", 0.5, 0.5, 0.1866], ["C", 0.6667, 0.8333, 0.1866], ["C", 0.5, 1.0, 0.1866], ["C", 0.6667, 0.3333, 0.1866], ["C", 0.8333, 0.6667, 0.1866], ["C", 0.8333, 0.1667, 0.1866], ["Si", 1.0, 0.5, 0.2297], ["Si", 0.1667, 0.8333, 0.2297], ["Si", 0.0, 0.0, 0.2297], ["Si", 0.1667, 0.3333, 0.2297], ["Si", 0.3333, 0.6667, 0.2297], ["Si", 0.3333, 0.1667, 0.2297], ["Si", 0.5, 0.5, 0.2297], ["Si", 0.6667, 0.8333, 0.2297], ["Si", 0.5, 1.0, 0.2297], ["Si", 0.6667, 0.3333, 0.2297], ["Si", 0.8333, 0.6667, 0.2297], ["Si", 0.8333, 0.1667, 0.2297], ["C", 0.1667, 0.6667, 0.2441], ["C", 0.3333, 0.0, 0.2441], ["C", 0.1667, 0.1667, 0.2441], ["C", 0.3333, 0.5, 0.2441], ["C", 0.5, 0.8333, 0.2441], ["C", 0.5, 0.3333, 0.2441], ["C", 0.6667, 0.6667, 0.2441], ["C", 0.8333, 0.0, 0.2441], ["C", 0.6667, 0.1667, 0.2441], ["C", 0.8333, 0.5, 0.2441], ["C", 0.0, 0.8333, 0.2441], ["C", 0.0, 0.3333, 0.2441], ["H", 0.1667, 0.6667, 0.2685], ["H", 0.3333, 0.0, 0.2685], ["H", 0.1667, 0.1667, 0.2685], ["H", 0.3333, 0.5, 0.2685], ["H", 0.5, 0.8333, 0.2685], ["H", 0.5, 0.3333, 0.2685], ["H", 0.6667, 0.6667, 0.2685], ["H", 0.8333, 0.0, 0.2685], ["H", 0.6667, 0.1667, 0.2685], ["H", 0.8333, 0.5, 0.2685], ["H", 0.0, 0.8333, 0.2685], ["H", 0.0, 0.3333, 0.2685], ["Sc", 0.8803, 0.3115, 0.882], ["O", 0.853, 0.6693, 0.6633], ["O", 0.7731, 0.161, 0.7865], ["O", 0.1802, 0.8421, 0.6641], ["O", 0.5336, 0.6217, 0.8392], ["Sc", 0.5434, 0.6602, 0.6874], ["Sc", 0.3123, 0.9285, 0.8108], ["O", 0.1551, 0.8136, 0.9626], ["O", 0.9211, 0.9518, 0.8801], ["O", 0.5041, 0.3712, 0.849], ["O", 0.7438, 0.1143, 0.9026], ["O", 0.2463, 0.5543, 0.8455], ["Sc", 0.5466, 0.493, 0.8037], ["O", 0.9382, 0.2112, 0.8459], ["O", 0.831, 0.687, 0.8462], ["Tm", 0.1549, 0.4881, 0.9326], ["Tm", 0.7114, 0.4831, 0.8693], ["O", 0.4126, 0.5597, 0.7828], ["O", 0.496, 0.1004, 0.7885], ["O", 0.6325, 0.5835, 0.7176], ["O", 0.1488, 0.8504, 0.8883], ["O", 0.9766, 0.9655, 0.8087], ["Tm", 0.8272, 0.9989, 0.9326], ["Tm", 0.8142, 0.0228, 0.8144], ["O", 0.3866, 0.974, 0.7313], ["Sc", 0.1876, 0.4946, 0.6923], ["O", 0.4577, 0.0534, 0.9049], ["O", 0.3759, 0.5482, 0.7193], ["O", 0.6683, 0.8288, 0.9622], ["O", 0.0004, 0.4931, 0.6646], ["O", 0.0946, 0.2578, 0.7834], ["Sc", 0.5364, 0.6598, 0.9336], ["Sc", 0.68, 0.2485, 0.8123], ["Sc", 0.4825, 0.3344, 0.6901], ["O", 0.7767, 0.1525, 0.725], ["Sc", 0.7353, 0.5093, 0.7454], ["O", 0.1012, 0.7404, 0.83], ["Sc", 0.1858, 0.7829, 0.7502], ["O", 0.664, 0.608, 0.9014], ["O", 0.8317, 0.1677, 0.6629], ["Sc", 0.3205, 0.3176, 0.9385], ["O", 0.2141, 0.2872, 0.8418], ["Sc", 0.4552, 0.7415, 0.8163], ["O", 0.9996, 0.4919, 0.9634], ["O", 0.9382, 0.0012, 0.7256], ["Sc", 0.0742, 0.1663, 0.877], ["O", 0.0362, 0.2791, 0.9056], ["O", 0.8482, 0.4168, 0.8434], ["Sc", 0.8057, 0.0069, 0.6937], ["Sc", 0.0026, 0.6705, 0.6906], ["Sc", 0.4029, 0.1576, 0.753], ["O", 0.4847, 0.0115, 0.9623], ["Sc", 0.9253, 0.574, 0.8082], ["O", 0.3799, 0.2997, 0.7825], ["Sc", 0.0294, 0.8652, 0.8529], ["O", 0.0988, 0.3593, 0.7271], ["O", 0.3284, 0.7888, 0.7839], ["O", 0.6836, 0.3439, 0.963], ["O", 0.3293, 0.1679, 0.6636], ["O", 0.4894, 0.4848, 0.9624], ["Sc", 0.0948, 0.3806, 0.8209], ["O", 0.2347, 0.0397, 0.8375], ["Sc", 0.3692, 0.4683, 0.8638], ["Tm", 0.9483, 0.865, 0.7619], ["Sc", 0.9458, 0.2922, 0.7574], ["O", 0.6774, 0.8385, 0.6622], ["Sc", 0.5591, 0.6919, 0.7515], ["O", 0.5902, 0.1472, 0.8504], ["Tm", 0.7822, 0.3065, 0.6922], ["O", 0.9818, 0.0081, 0.6629], ["O", 0.8049, 0.1496, 0.9619], ["O", 0.6433, 0.3333, 0.662], ["Tm", 0.1349, 0.0422, 0.6964], ["O", 0.7013, 0.4308, 0.7922], ["O", 0.3419, 0.6519, 0.9602], ["O", 0.5177, 0.0171, 0.6617], ["O", 0.1741, 0.3466, 0.6629], ["O", 0.9739, 0.682, 0.7692], ["O", 0.3554, 0.6685, 0.6633], ["O", 0.3287, 0.1629, 0.9628], ["Tm", 0.3777, 0.8577, 0.6907], ["O", 0.3803, 0.8492, 0.8478], ["Tm", 0.2595, 0.9762, 0.9315], ["O", 0.0352, 0.5383, 0.8984], ["Sc", 0.1886, 0.1457, 0.804], ["O", 0.8228, 0.6697, 0.9634], ["O", 0.1728, 0.3343, 0.963], ["Sc", 0.1803, 0.6967, 0.8668], ["O", 0.6057, 0.8261, 0.9029], ["O", 0.7341, 0.3583, 0.9045], ["O", 0.2599, 0.1803, 0.9013], ["O", 0.4957, 0.4904, 0.6608], ["O", 0.5898, 0.2983, 0.7266], ["Sc", 0.6395, 0.1687, 0.9361], ["Sc", 0.2761, 0.3819, 0.75], ["O", 0.65, 0.8973, 0.8441], ["Tm", 0.8575, 0.5331, 0.9373], ["O", 0.5794, 0.8469, 0.7177], ["Sc", 0.7076, 0.7707, 0.8703], ["O", 0.3029, 0.2325, 0.7226], ["O", 0.0013, 0.4486, 0.7899], ["O", 0.1878, 0.675, 0.7132], ["O", 0.0661, 0.843, 0.7209], ["O", 0.7093, 0.6645, 0.7735], ["O", 0.2024, 0.989, 0.775], ["Sc", 0.5671, 0.9741, 0.877], ["O", 0.9964, 0.0071, 0.9606], ["Tm", 0.4034, 0.1557, 0.8687], ["Tm", 0.5923, 0.0085, 0.7544], ["O", 0.3499, 0.4945, 0.909], ["O", 0.6225, 0.8628, 0.7833], ["O", 0.8801, 0.4962, 0.7195]]}, "definitions": "The barrier for holes is the channel's valence edge less the insulator's, and that for electrons is the insulator's conduction edge less the channel's. By our own rule, the glass's valence edge passes over one filled level for every 20 anions, which in oxides usually puts it 0.2 to 0.7 eV under the highest, and with nitrogen can put it further. Its conduction edge passes over up to as many empty levels that are spread over fewer than ten atoms.", "run_times": ["r²SCAN and HSE06 on the channel's crystal in our DFT code (8 atoms): 8 s on 16 vCPUs (Intel Xeon).", "melt, quench and vibrations of the glass with PET-MAD, 6 runs (100 atoms): 911 to 2,059 s each on 4 vCPUs (AMD EPYC, Intel Xeon).", "r²SCAN relaxation of the glass in our DFT code, 6 runs (100 atoms): 179 to 598 s each on 16 vCPUs (Intel Xeon).", "levels of the glass in our DFT code, once with HSE06 and twice with dielectric-dependent PBE0, 6 runs (100 atoms): 353 to 1,110 s each on 16 vCPUs (Intel Xeon).", "melt and quench of the insulator on the channel with PET-MAD, 10 runs (280 atoms): 1,234 to 3,355 s each on 16 vCPUs (AMD EPYC).", "r²SCAN relaxation of the stack in our DFT code, 10 runs (376 atoms): 330 to 681 s each on 16 vCPUs (Intel Xeon)."]}